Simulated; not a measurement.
{"material": "amorphous Al₂Mg₂O₅ on Si₃Ge", "family": "amorphous insulators on silicon, germanium and other cubic channels", "design": {"channel": "Si3Ge", "host": "Mg", "guest": "Al", "share": 0.5, "nitrogen": 0}, "what": "one periodic stack of amorphous Al₂Mg₂O₅ and Si₃Ge(001), with two interfaces", "formula": "Al32Mg32Ge24O96Si64", "method": "A stack is periodic, with two abrupt interfaces on Si₃Ge(001), and has no native oxide, interlayer, hydrogen or fixed charge. The insulator has just enough extra anions to take the electrons of the faces' cut bonds. The channel is an unstrained, ordered cell of eight atoms, and not a random alloy. The insulator was melted and quenched between the faces by the learned potential PET-MAD, with every mass set to 25 u, under restraints that keep the channel whole, its back bonds free of anions, the anions apart and the film unpolarised. Then r²SCAN relaxed it for up to about eight steps at one k-point, with the channel's inner planes held, and lined up the two sides by the potentials at their atoms. The insulator's edges are medians over 6 cells of the glass alone, which PET-MAD quenched and r²SCAN relaxed. They are from PBE0 with 1/ε∞ of exact exchange, in one snapshot of PET-MAD's zero-point and 300 K vibrations. The channel's edges are HSE06's at r²SCAN's lattice, with the valence edge raised as spin–orbit coupling raises r²SCAN's. The code is our DFT code, but for the channel's lattice and spin–orbit shift and the glass's ε∞, which are VASP's.", "check_against_measurements": {"summary": "This method failed its check, against internal photoemission from one group on 12 channels and photoemission from seven groups on silicon. Between channels, a change in the insulator's conduction edge over the channel's valence edge was 0.68 eV off (root mean square), where 0.5 was allowed and predicting no change gives 0.70. A change of insulator was 0.69 eV off for electrons, against 0.64, and 0.87 for holes, against 0.92. Without silica, both were about twice as far off as predicting no change. Against internal photoemission, the conduction edges of insulators other than silica lay 0.5 eV too low on silicon, on average, and 0.5 eV too high on germanium. Barriers for holes were 0.7 eV too high on average, and Al₂O₃'s and HfO₂'s on silicon 0.9 to 2.3 eV too high. Nine of the alloy channels weren't compared, SiGe among them. The channel's gap, which the barrier for electrons subtracts, is unchecked, as are the density, the permittivity and the bonds.", "properties": {}}, "caveats": ["The potential feels no long-range field, and it sets where the ions near the interface end up, and so the interface's dipole. Melting eight pairs again in r²SCAN moved their mean barriers by up to 0.7 eV, and the standard errors leave that out.", "A stack has a gap if r²SCAN gives it over 0.3 eV at its one k-point. The others are averaged in, and the mean is unsound if they are the majority.", "By our own rule, a cell is partly crystallised if its cations' strongest Bragg peak is over half a perfect crystal's. Glassy ones have 0.15 to 0.4 of it, and some lie between.", "The hybrid's gaps of these glasses can miss those of real films by about 2 eV either way. Silica's is 9.9 eV against a measured 8.9 (Afanas'ev and Stesmans, 2000)."], "against_photoemission": "This very pair wasn't compared. In the check's Al₂O₃ on Si, the insulator's conduction edge over the channel's valence edge is 1.37 eV below the median of 4 series of measurements (whose values span 0.6 eV), and the barrier for holes is 1.87 eV above the median of 6 series of measurements (whose values span 1.0 eV). In the check's Al₂Hf₂O₇ on Si, the insulator's conduction edge over the channel's valence edge is 0.76 eV below one group's measured value, and the barrier for holes is 1.77 eV above one group's measured value. In the check's AlLaO₃ on Si, the insulator's conduction edge over the channel's valence edge is within 0.1 eV of one group's measured value, and the barrier for holes is 0.36 eV above what follows from that group's gap of the insulator. In the check's MgO on Si, the insulator's conduction edge over the channel's valence edge is 0.80 eV below one group's measured value, and the barrier for holes is 0.31 eV above what follows from that group's gap of the insulator. This design may miss by another amount.", "this_stack": {"electron_barrier_ev": 1.795, "hole_barrier_ev": 3.881, "r2scan_gap_at_one_k_point_ev": 0.765}, "mean_of_all_stacks": {"electron_barrier_ev": 1.688, "hole_barrier_ev": 3.988, "percent_with_a_gap": 100.0}, "partly_crystallised": false, "strongest_bragg_peak_of_the_cations": 0.179, "mean_atom_of_the_channel_faces": {"bonds_to_insulator_anions": 2.0, "bonds_to_insulator_cations": 0.125, "bonds_along_the_face": 0.0, "share_with_under_four_bonds": 0.125}, "largest_force_left_ev_angstrom": 0.089, "quench_ps": 14.1, "structure_from_learned_potential": {"lattice_angstrom": [[10.99, 0.0, 0.0], [0.0, 10.99, 0.0], [0.0, 0.0, 32.095]], "sites_fractional": [["Si", 0.9781, 0.9801, 0.4355], ["Si", 0.2806, 0.2768, 0.422], ["Si", 0.9916, 0.4924, 0.4301], ["Si", 0.2819, 0.7583, 0.4336], ["Si", 0.477, 0.9757, 0.4282], ["Si", 0.7926, 0.2809, 0.4275], ["Si", 0.4844, 0.4876, 0.428], ["Si", 0.7743, 0.7718, 0.4287], ["Ge", 0.1243, 0.3784, 0.3854], ["Si", 0.384, 0.1255, 0.3847], ["Ge", 0.1253, 0.8679, 0.3936], ["Si", 0.3811, 0.6276, 0.3855], ["Ge", 0.631, 0.3753, 0.3882], ["Si", 0.8871, 0.1261, 0.388], ["Ge", 0.6255, 0.8726, 0.3871], ["Si", 0.8808, 0.629, 0.3872], ["Si", 0.0025, 0.2495, 0.3425], ["Ge", 0.2471, 0.9986, 0.3449], ["Si", 0.0044, 0.7511, 0.3442], ["Ge", 0.2518, 0.5053, 0.3422], ["Si", 0.5061, 0.2505, 0.3426], ["Ge", 0.7515, 0.0051, 0.3441], ["Si", 0.5027, 0.7507, 0.3423], ["Ge", 0.753, 0.5053, 0.3433], ["Si", 0.1236, 0.1264, 0.2996], ["Si", 0.3764, 0.3736, 0.2996], ["Si", 0.1236, 0.6264, 0.2996], ["Si", 0.3764, 0.8736, 0.2996], ["Si", 0.6236, 0.1264, 0.2996], ["Si", 0.8764, 0.3736, 0.2996], ["Si", 0.6236, 0.6264, 0.2996], ["Si", 0.8764, 0.8736, 0.2996], ["Si", 0.9986, 0.0014, 0.2578], ["Si", 0.2514, 0.2486, 0.2578], ["Si", 0.9986, 0.5014, 0.2578], ["Si", 0.2514, 0.7486, 0.2578], ["Si", 0.4986, 0.0014, 0.2578], ["Si", 0.7514, 0.2486, 0.2578], ["Si", 0.4986, 0.5014, 0.2578], ["Si", 0.7514, 0.7486, 0.2578], ["Ge", 0.1236, 0.3736, 0.215], ["Si", 0.3764, 0.1264, 0.215], ["Ge", 0.1236, 0.8736, 0.215], ["Si", 0.3764, 0.6264, 0.215], ["Ge", 0.6236, 0.3736, 0.215], ["Si", 0.8764, 0.1264, 0.215], ["Ge", 0.6236, 0.8736, 0.215], ["Si", 0.8764, 0.6264, 0.215], ["Si", 0.9986, 0.2486, 0.1712], ["Ge", 0.2514, 0.0014, 0.1712], ["Si", 0.9986, 0.7486, 0.1712], ["Ge", 0.2514, 0.5014, 0.1712], ["Si", 0.4986, 0.2486, 0.1712], ["Ge", 0.7514, 0.0014, 0.1712], ["Si", 0.4986, 0.7486, 0.1712], ["Ge", 0.7514, 0.5014, 0.1712], ["Si", 0.1236, 0.1264, 0.1284], ["Si", 0.3764, 0.3736, 0.1284], ["Si", 0.1236, 0.6264, 0.1284], ["Si", 0.3764, 0.8736, 0.1284], ["Si", 0.6236, 0.1264, 0.1284], ["Si", 0.8764, 0.3736, 0.1284], ["Si", 0.6236, 0.6264, 0.1284], ["Si", 0.8764, 0.8736, 0.1284], ["Si", 0.0054, 0.993, 0.0871], ["Si", 0.2544, 0.2451, 0.0846], ["Si", 0.0001, 0.4992, 0.0873], ["Si", 0.2492, 0.7506, 0.0847], ["Si", 0.5013, 0.0017, 0.0846], ["Si", 0.743, 0.2545, 0.0891], ["Si", 0.4946, 0.509, 0.0843], ["Si", 0.7515, 0.7452, 0.0854], ["Ge", 0.1167, 0.3661, 0.0437], ["Si", 0.384, 0.1302, 0.039], ["Ge", 0.1152, 0.8627, 0.0382], ["Si", 0.3876, 0.6503, 0.0393], ["Ge", 0.6184, 0.3743, 0.0438], ["Si", 0.8676, 0.1194, 0.0538], ["Ge", 0.5984, 0.8427, 0.0423], ["Si", 0.8794, 0.6176, 0.043], ["Si", 0.9709, 0.2415, 0.0084], ["Ge", 0.2724, 0.9769, 0.9984], ["Si", 0.0035, 0.7157, 0.9937], ["Ge", 0.2312, 0.525, 0.0082], ["Si", 0.4867, 0.2803, 0.9948], ["Ge", 0.7379, 0.9896, 0.0145], ["Si", 0.4982, 0.7472, 0.9719], ["Ge", 0.7718, 0.4708, 0.9977], ["Mg", 0.948, 0.0503, 0.5441], ["O", 0.2011, 0.6989, 0.8145], ["Mg", 0.7551, 0.2137, 0.9506], ["Al", 0.98, 0.3882, 0.8208], ["O", 0.4236, 0.6056, 0.8419], ["Mg", 0.7424, 0.4666, 0.8853], ["O", 0.6968, 0.9082, 0.7259], ["O", 0.3308, 0.8596, 0.8761], ["Al", 0.1604, 0.3367, 0.5709], ["O", 0.6657, 0.0529, 0.643], ["Mg", 0.4431, 0.5073, 0.7126], ["O", 0.5986, 0.3413, 0.759], ["O", 0.0614, 0.556, 0.4681], ["O", 0.6634, 0.4748, 0.681], ["O", 0.4801, 0.0979, 0.728], ["O", 0.1116, 0.6841, 0.7211], ["Al", 0.2334, 0.0366, 0.5737], ["Mg", 0.9231, 0.6112, 0.642], ["O", 0.1446, 0.944, 0.7926], ["Al", 0.3501, 0.2255, 0.8171], ["O", 0.4198, 0.3349, 0.6926], ["O", 0.2335, 0.3304, 0.8306], ["O", 0.5304, 0.5435, 0.4711], ["Mg", 0.7403, 0.6838, 0.9412], ["Mg", 0.1113, 0.1708, 0.4997], ["O", 0.848, 0.3068, 0.7349], ["O", 0.0249, 0.1437, 0.9772], ["O", 0.8448, 0.245, 0.6374], ["Mg", 0.8043, 0.3682, 0.6791], ["Mg", 0.3426, 0.3368, 0.5041], ["Mg", 0.3765, 0.9711, 0.9211], ["O", 0.8693, 0.8801, 0.4423], ["Mg", 0.3896, 0.301, 0.6353], ["O", 0.7202, 0.7857, 0.8015], ["O", 0.0456, 0.7738, 0.8717], ["Mg", 0.9797, 0.5685, 0.7384], ["Al", 0.8355, 0.865, 0.7003], ["O", 0.9926, 0.0531, 0.8974], ["Al", 0.2941, 0.9459, 0.6602], ["O", 0.7742, 0.5498, 0.7513], ["O", 0.2658, 0.6964, 0.4811], ["Al", 0.4412, 0.4482, 0.8625], ["O", 0.4179, 0.6818, 0.9324], ["Al", 0.7071, 0.609, 0.7052], ["O", 0.8947, 0.3827, 0.4479], ["O", 0.9686, 0.234, 0.5288], ["O", 0.3942, 0.3901, 0.983], ["O", 0.3014, 0.0645, 0.6231], ["O", 0.5879, 0.6225, 0.9772], ["Mg", 0.2664, 0.5759, 0.5993], ["O", 0.7855, 0.5084, 0.9447], ["O", 0.8684, 0.0403, 0.8198], ["Al", 0.661, 0.012, 0.5896], ["O", 0.529, 0.0253, 0.4723], ["O", 0.9725, 0.6521, 0.7962], ["O", 0.192, 0.8244, 0.6457], ["O", 0.2289, 0.0367, 0.9462], ["Mg", 0.8045, 0.6178, 0.8082], ["O", 0.0651, 0.4866, 0.8567], ["O", 0.3757, 0.3866, 0.4407], ["O", 0.1208, 0.5858, 0.6394], ["O", 0.2126, 0.4444, 0.5311], ["Mg", 0.5966, 0.1712, 0.4925], ["Mg", 0.5719, 0.9991, 0.6908], ["O", 0.4153, 0.8164, 0.7828], ["Mg", 0.0745, 0.7883, 0.7692], ["Al", 0.3491, 0.6684, 0.7956], ["Mg", 0.0727, 0.7994, 0.5883], ["O", 0.609, 0.8252, 0.9473], ["O", 0.3486, 0.6291, 0.6724], ["Al", 0.825, 0.086, 0.6373], ["Al", 0.4236, 0.7261, 0.8803], ["O", 0.8799, 0.4772, 0.5303], ["O", 0.139, 0.2719, 0.912], ["O", 0.5903, 0.879, 0.5768], ["Al", 0.5515, 0.7253, 0.5783], ["O", 0.1348, 0.32, 0.6911], ["Al", 0.4826, 0.2544, 0.736], ["Mg", 0.0332, 0.09, 0.7987], ["O", 0.8225, 0.7093, 0.6846], ["O", 0.49, 0.7674, 0.5147], ["O", 0.5726, 0.2404, 0.9556], ["Mg", 0.4596, 0.9482, 0.8423], ["Al", 0.5995, 0.66, 0.4987], ["Al", 0.8487, 0.3301, 0.5115], ["O", 0.4686, 0.2961, 0.8442], ["Mg", 0.4951, 0.9488, 0.5284], ["Mg", 0.2398, 0.1921, 0.7153], ["O", 0.5321, 0.352, 0.6051], ["O", 0.7205, 0.7143, 0.4704], ["O", 0.5844, 0.1102, 0.5544], ["Al", 0.0673, 0.6447, 0.841], ["O", 0.2395, 0.2287, 0.4672], ["Al", 0.5881, 0.2751, 0.5628], ["Mg", 0.5719, 0.2312, 0.8907], ["O", 0.578, 0.671, 0.6301], ["Al", 0.8859, 0.1373, 0.8633], ["O", 0.0501, 0.4144, 0.7695], ["O", 0.818, 0.4279, 0.819], ["Al", 0.1883, 0.385, 0.8804], ["Mg", 0.4677, 0.5062, 0.9433], ["Mg", 0.0475, 0.0046, 0.7113], ["Al", 0.8662, 0.3455, 0.5933], ["Al", 0.1009, 0.1316, 0.9297], ["Mg", 0.943, 0.8765, 0.9056], ["Al", 0.0983, 0.4225, 0.65], ["O", 0.3476, 0.5439, 0.7622], ["O", 0.0143, 0.0324, 0.4809], ["O", 0.3218, 0.9259, 0.5442], ["O", 0.396, 0.6766, 0.577], ["O", 0.5512, 0.8081, 0.8633], ["Al", 0.8229, 0.5899, 0.5632], ["Mg", 0.1802, 0.8636, 0.8457], ["Al", 0.0101, 0.3061, 0.7289], ["O", 0.3198, 0.4593, 0.898], ["Mg", 0.6239, 0.4961, 0.6229], ["O", 0.3614, 0.0691, 0.8166], ["Mg", 0.3152, 0.9746, 0.7652], ["O", 0.0272, 0.3674, 0.601], ["Mg", 0.583, 0.7995, 0.7599], ["O", 0.763, 0.2148, 0.8898], ["O", 0.215, 0.1933, 0.5522], ["O", 0.804, 0.4914, 0.61], ["Al", 0.4786, 0.7248, 0.6688], ["O", 0.3967, 0.8824, 0.9746], ["O", 0.7336, 0.0382, 0.9609], ["O", 0.5613, 0.6756, 0.7154], ["O", 0.1149, 0.6206, 0.9814], ["O", 0.5309, 0.0406, 0.8963], ["O", 0.8201, 0.0335, 0.5844], ["O", 0.7486, 0.2995, 0.5569], ["O", 0.0861, 0.9733, 0.5713], ["O", 0.3349, 0.2649, 0.7631], ["O", 0.86, 0.32, 0.9863], ["O", 0.9593, 0.468, 0.6827], ["Mg", 0.8079, 0.9299, 0.7803], ["O", 0.0611, 0.1587, 0.7428], ["Al", 0.7035, 0.7838, 0.8562], ["O", 0.2477, 0.3928, 0.6149], ["O", 0.7506, 0.2401, 0.4748], ["O", 0.6636, 0.6287, 0.5503], ["Al", 0.1606, 0.5865, 0.5085], ["O", 0.5071, 0.3034, 0.5169], ["O", 0.5697, 0.443, 0.8953], ["Al", 0.6526, 0.9576, 0.9203], ["O", 0.9412, 0.8843, 0.7418], ["O", 0.7586, 0.6417, 0.8708], ["Al", 0.7464, 0.3904, 0.7674], ["O", 0.9153, 0.7684, 0.9572], ["O", 0.4409, 0.8794, 0.6719], ["O", 0.2318, 0.0092, 0.7071], ["Mg", 0.2344, 0.415, 0.776], ["Al", 0.3278, 0.7627, 0.5346], ["O", 0.9856, 0.237, 0.8349], ["O", 0.9041, 0.9863, 0.6705], ["O", 0.1763, 0.6882, 0.5516], ["O", 0.372, 0.8755, 0.4405], ["O", 0.92, 0.697, 0.5869], ["Al", 0.1944, 0.6867, 0.6755], ["O", 0.7694, 0.8944, 0.889]]}, "structure_after_r2scan": {"lattice_angstrom": [[10.99, 0.0, 0.0], [0.0, 10.99, 0.0], [0.0, 0.0, 32.095]], "sites_fractional": [["Si", 0.9729, 0.9792, 0.4346], ["Si", 0.2782, 0.277, 0.4217], ["Si", 0.9885, 0.4914, 0.428], ["Si", 0.2797, 0.7591, 0.4322], ["Si", 0.4738, 0.9763, 0.4276], ["Si", 0.7891, 0.2801, 0.4272], ["Si", 0.4822, 0.4868, 0.4277], ["Si", 0.7701, 0.7712, 0.4283], ["Ge", 0.1231, 0.3776, 0.3845], ["Si", 0.3816, 0.1264, 0.3845], ["Ge", 0.1216, 0.8672, 0.3934], ["Si", 0.3802, 0.6273, 0.3853], ["Ge", 0.6284, 0.3743, 0.3881], ["Si", 0.8844, 0.1261, 0.3878], ["Ge", 0.6226, 0.8729, 0.3867], ["Si", 0.8775, 0.6296, 0.3868], ["Si", 0.0011, 0.2482, 0.342], ["Ge", 0.246, 0.9978, 0.3446], ["Si", 0.0024, 0.75, 0.3436], ["Ge", 0.252, 0.505, 0.3416], ["Si", 0.5049, 0.2497, 0.3422], ["Ge", 0.7507, 0.0045, 0.3436], ["Si", 0.5015, 0.75, 0.3418], ["Ge", 0.7519, 0.5042, 0.3429], ["Si", 0.1236, 0.1264, 0.2996], ["Si", 0.3764, 0.3736, 0.2996], ["Si", 0.1236, 0.6264, 0.2996], ["Si", 0.3764, 0.8736, 0.2996], ["Si", 0.6236, 0.1264, 0.2996], ["Si", 0.8764, 0.3736, 0.2996], ["Si", 0.6236, 0.6264, 0.2996], ["Si", 0.8764, 0.8736, 0.2996], ["Si", 0.9986, 0.0014, 0.2578], ["Si", 0.2514, 0.2486, 0.2578], ["Si", 0.9986, 0.5014, 0.2578], ["Si", 0.2514, 0.7486, 0.2578], ["Si", 0.4986, 0.0014, 0.2578], ["Si", 0.7514, 0.2486, 0.2578], ["Si", 0.4986, 0.5014, 0.2578], ["Si", 0.7514, 0.7486, 0.2578], ["Ge", 0.1236, 0.3736, 0.215], ["Si", 0.3764, 0.1264, 0.215], ["Ge", 0.1236, 0.8736, 0.215], ["Si", 0.3764, 0.6264, 0.215], ["Ge", 0.6236, 0.3736, 0.215], ["Si", 0.8764, 0.1264, 0.215], ["Ge", 0.6236, 0.8736, 0.215], ["Si", 0.8764, 0.6264, 0.215], ["Si", 0.9986, 0.2486, 0.1712], ["Ge", 0.2514, 0.0014, 0.1712], ["Si", 0.9986, 0.7486, 0.1712], ["Ge", 0.2514, 0.5014, 0.1712], ["Si", 0.4986, 0.2486, 0.1712], ["Ge", 0.7514, 0.0014, 0.1712], ["Si", 0.4986, 0.7486, 0.1712], ["Ge", 0.7514, 0.5014, 0.1712], ["Si", 0.1236, 0.1264, 0.1284], ["Si", 0.3764, 0.3736, 0.1284], ["Si", 0.1236, 0.6264, 0.1284], ["Si", 0.3764, 0.8736, 0.1284], ["Si", 0.6236, 0.1264, 0.1284], ["Si", 0.8764, 0.3736, 0.1284], ["Si", 0.6236, 0.6264, 0.1284], ["Si", 0.8764, 0.8736, 0.1284], ["Si", 0.0046, 0.9935, 0.0873], ["Si", 0.2534, 0.2458, 0.0845], ["Si", 0.9995, 0.4994, 0.0872], ["Si", 0.2475, 0.7508, 0.0843], ["Si", 0.5018, 0.0033, 0.0844], ["Si", 0.7414, 0.256, 0.0892], ["Si", 0.4942, 0.5093, 0.0843], ["Si", 0.7501, 0.747, 0.0859], ["Ge", 0.1147, 0.3644, 0.0431], ["Si", 0.3832, 0.131, 0.0386], ["Ge", 0.1136, 0.8656, 0.0377], ["Si", 0.3865, 0.6497, 0.0386], ["Ge", 0.6182, 0.3758, 0.0432], ["Si", 0.8688, 0.1226, 0.0545], ["Ge", 0.5993, 0.8433, 0.0413], ["Si", 0.8761, 0.6186, 0.0437], ["Si", 0.9688, 0.2425, 0.0084], ["Ge", 0.2711, 0.9789, 0.9987], ["Si", 0.9997, 0.7185, 0.9951], ["Ge", 0.2211, 0.533, 0.0118], ["Si", 0.4845, 0.282, 0.995], ["Ge", 0.7378, 0.9932, 0.0151], ["Si", 0.4947, 0.7491, 0.9721], ["Ge", 0.7725, 0.4715, 0.9983], ["Mg", 0.9403, 0.0535, 0.5441], ["O", 0.1962, 0.6973, 0.813], ["Mg", 0.7504, 0.2163, 0.9503], ["Al", 0.9725, 0.3885, 0.8206], ["O", 0.4198, 0.6065, 0.8413], ["Mg", 0.7361, 0.4696, 0.8855], ["O", 0.6904, 0.9083, 0.7261], ["O", 0.3256, 0.8593, 0.8754], ["Al", 0.1459, 0.3331, 0.5697], ["O", 0.6556, 0.0504, 0.6431], ["Mg", 0.4384, 0.5004, 0.7117], ["O", 0.5897, 0.3374, 0.7583], ["O", 0.057, 0.5537, 0.4665], ["O", 0.6501, 0.4761, 0.6808], ["O", 0.4709, 0.09, 0.7309], ["O", 0.1034, 0.6817, 0.7193], ["Al", 0.2257, 0.0359, 0.5729], ["Mg", 0.9137, 0.6111, 0.6414], ["O", 0.1399, 0.9444, 0.7906], ["Al", 0.3419, 0.2264, 0.8175], ["O", 0.409, 0.324, 0.692], ["O", 0.2268, 0.3329, 0.8303], ["O", 0.527, 0.5426, 0.471], ["Mg", 0.7368, 0.6843, 0.9415], ["Mg", 0.1059, 0.1687, 0.4983], ["O", 0.8392, 0.3076, 0.7357], ["O", 0.022, 0.1451, 0.9768], ["O", 0.8309, 0.2444, 0.6392], ["Mg", 0.7911, 0.3686, 0.6808], ["Mg", 0.3356, 0.3372, 0.5046], ["Mg", 0.3714, 0.9701, 0.9206], ["O", 0.8641, 0.88, 0.4421], ["Mg", 0.3788, 0.2964, 0.6338], ["O", 0.7151, 0.786, 0.8018], ["O", 0.0416, 0.7754, 0.8701], ["Mg", 0.9719, 0.5679, 0.7373], ["Al", 0.828, 0.8645, 0.7], ["O", 0.9888, 0.0538, 0.8973], ["Al", 0.2853, 0.9448, 0.6592], ["O", 0.7639, 0.5483, 0.7513], ["O", 0.2591, 0.6975, 0.4797], ["Al", 0.435, 0.4496, 0.8625], ["O", 0.4155, 0.6844, 0.9319], ["Al", 0.6976, 0.6093, 0.7052], ["O", 0.8912, 0.3828, 0.4453], ["O", 0.9666, 0.2379, 0.5276], ["O", 0.3924, 0.3912, 0.9837], ["O", 0.2938, 0.0635, 0.622], ["O", 0.5833, 0.6233, 0.9776], ["Mg", 0.2533, 0.5702, 0.595], ["O", 0.7811, 0.5089, 0.945], ["O", 0.8642, 0.0384, 0.8197], ["Al", 0.6519, 0.0113, 0.5895], ["O", 0.5253, 0.0255, 0.4719], ["O", 0.9662, 0.6519, 0.7953], ["O", 0.1849, 0.8221, 0.6445], ["O", 0.2256, 0.0368, 0.9465], ["Mg", 0.798, 0.6188, 0.8078], ["O", 0.0575, 0.4874, 0.8564], ["O", 0.3722, 0.387, 0.4403], ["O", 0.1134, 0.5828, 0.6379], ["O", 0.2039, 0.4465, 0.5314], ["Mg", 0.5908, 0.173, 0.4918], ["Mg", 0.5625, 0.9963, 0.6914], ["O", 0.4103, 0.8168, 0.7828], ["Mg", 0.07, 0.7869, 0.7675], ["Al", 0.3449, 0.6672, 0.7947], ["Mg", 0.0641, 0.7996, 0.5872], ["O", 0.6069, 0.8259, 0.9473], ["O", 0.3415, 0.6256, 0.673], ["Al", 0.8144, 0.0848, 0.6378], ["Al", 0.4195, 0.7269, 0.8796], ["O", 0.8668, 0.4825, 0.5273], ["O", 0.1364, 0.2716, 0.9116], ["O", 0.5809, 0.8787, 0.5764], ["Al", 0.5409, 0.725, 0.578], ["O", 0.1245, 0.3218, 0.6909], ["Al", 0.4728, 0.2483, 0.7363], ["Mg", 0.0283, 0.0899, 0.7982], ["O", 0.8135, 0.7084, 0.6845], ["O", 0.4819, 0.7677, 0.5136], ["O", 0.5694, 0.2419, 0.9556], ["Mg", 0.454, 0.9482, 0.8416], ["Al", 0.5932, 0.6616, 0.4983], ["Al", 0.8432, 0.3322, 0.512], ["O", 0.461, 0.2969, 0.8446], ["Mg", 0.4875, 0.9485, 0.5276], ["Mg", 0.2307, 0.1944, 0.714], ["O", 0.5238, 0.3509, 0.6049], ["O", 0.7148, 0.7163, 0.4702], ["O", 0.5776, 0.1105, 0.5541], ["Al", 0.0618, 0.6451, 0.8399], ["O", 0.2357, 0.2292, 0.467], ["Al", 0.5817, 0.2751, 0.5626], ["Mg", 0.566, 0.2311, 0.8905], ["O", 0.5666, 0.6711, 0.6297], ["Al", 0.881, 0.1366, 0.863], ["O", 0.0419, 0.4141, 0.7692], ["O", 0.81, 0.4285, 0.8192], ["Al", 0.182, 0.3872, 0.88], ["Mg", 0.4607, 0.508, 0.9435], ["Mg", 0.0405, 0.004, 0.7112], ["Al", 0.8533, 0.3439, 0.5959], ["Al", 0.0976, 0.1317, 0.9294], ["Mg", 0.9405, 0.8763, 0.9049], ["Al", 0.0884, 0.4212, 0.6491], ["O", 0.3444, 0.5411, 0.7618], ["O", 0.0086, 0.0311, 0.4802], ["O", 0.3134, 0.9257, 0.5431], ["O", 0.3858, 0.6744, 0.5756], ["O", 0.5471, 0.8101, 0.8633], ["Al", 0.8138, 0.5906, 0.5622], ["Mg", 0.1772, 0.8638, 0.8436], ["Al", 0.0007, 0.306, 0.7288], ["O", 0.3135, 0.4618, 0.8978], ["Mg", 0.6131, 0.4972, 0.6224], ["O", 0.3527, 0.0698, 0.8178], ["Mg", 0.3146, 0.9803, 0.7637], ["O", 0.0143, 0.3641, 0.6009], ["Mg", 0.5775, 0.7996, 0.7601], ["O", 0.7574, 0.2126, 0.8897], ["O", 0.2077, 0.1921, 0.5512], ["O", 0.7933, 0.492, 0.609], ["Al", 0.469, 0.7234, 0.6692], ["O", 0.3945, 0.8834, 0.9748], ["O", 0.7281, 0.0405, 0.962], ["O", 0.5541, 0.6778, 0.7154], ["O", 0.1109, 0.623, 0.9825], ["O", 0.5262, 0.0411, 0.8968], ["O", 0.8113, 0.0357, 0.5845], ["O", 0.7434, 0.2988, 0.5573], ["O", 0.0779, 0.9741, 0.5708], ["O", 0.3256, 0.2621, 0.7632], ["O", 0.8577, 0.3211, 0.9861], ["O", 0.9476, 0.4678, 0.6817], ["Mg", 0.8036, 0.9287, 0.78], ["O", 0.0518, 0.1587, 0.7423], ["Al", 0.6994, 0.7862, 0.8565], ["O", 0.2355, 0.3879, 0.6136], ["O", 0.7469, 0.2421, 0.4749], ["O", 0.6545, 0.631, 0.5501], ["Al", 0.1535, 0.5879, 0.507], ["O", 0.5006, 0.3037, 0.5168], ["O", 0.5636, 0.4453, 0.8953], ["Al", 0.6482, 0.9589, 0.9206], ["O", 0.9348, 0.8826, 0.7412], ["O", 0.7546, 0.6443, 0.8714], ["Al", 0.7365, 0.3896, 0.7681], ["O", 0.9133, 0.7702, 0.9578], ["O", 0.4311, 0.8782, 0.6719], ["O", 0.2242, 0.0114, 0.7056], ["Mg", 0.2272, 0.4157, 0.7755], ["Al", 0.3201, 0.7628, 0.5334], ["O", 0.9786, 0.2374, 0.8346], ["O", 0.8959, 0.9859, 0.6703], ["O", 0.1671, 0.6896, 0.5499], ["O", 0.3681, 0.877, 0.4401], ["O", 0.9117, 0.6965, 0.5865], ["Al", 0.1879, 0.6833, 0.6739], ["O", 0.7657, 0.8962, 0.8896]]}, "definitions": "The barrier for holes is the channel's valence edge less the insulator's, and that for electrons is the insulator's conduction edge less the channel's. By our own rule, the glass's valence edge passes over one filled level for every 20 anions, which in oxides usually puts it 0.2 to 0.7 eV under the highest, and with nitrogen can put it further. Its conduction edge passes over up to as many empty levels that are spread over fewer than ten atoms.", "run_times": ["r²SCAN and HSE06 on the channel's crystal in our DFT code (8 atoms): 120 s on 16 vCPUs (Intel Xeon).", "melt, quench and vibrations of the glass with PET-MAD, 6 runs (126 atoms): 1,269 to 2,663 s each on 4 vCPUs (AMD EPYC, Intel Xeon).", "r²SCAN relaxation of the glass in our DFT code, 6 runs (126 atoms): 90 to 244 s each on 16 vCPUs (AMD EPYC, Intel Xeon).", "levels of the glass in our DFT code, once with HSE06 and twice with dielectric-dependent PBE0, 6 runs (126 atoms): 185 to 324 s each on 16 vCPUs (AMD EPYC).", "melt and quench of the insulator on the channel with PET-MAD, 10 runs (248 atoms): 538 to 3,860 s each on 16 vCPUs (AMD EPYC, Intel Xeon).", "r²SCAN relaxation of the stack in our DFT code, 10 runs (248 atoms): 122 to 525 s each on 16 vCPUs (AMD EPYC, Intel Xeon)."]}